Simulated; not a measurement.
{"material": "amorphous Si₉₄Ge₆ oxide", "nominal_atomic_percent": {"Ge": 2.0, "O": 66.67, "Si": 31.33}, "how_its_cells_were_made": "The learned potential PET-MAD-S 1.6 cooled 6 melts of about 99 atoms (starting temperature 4200 to 4500 K) at 92 to 99 K/ps, with its pressure corrected to DFT's, to 45% of their starting temperature, and then to 300 K in a few ps. VASP, in r²SCAN+rVV10 without spin, then relaxed each glass's atoms and volume at 0 K. Springs kept the hot anions from pairing. So fast a quench leaves more disorder than a real glass has, and the composition may really crystallise or unmix.", "cell": "Number 5 of 6. One cell's values scatter about the glass's.", "atoms_in_the_cell": {"Ge": 2, "O": 66, "Si": 31}, "structure": {"method": "A learned potential's quench, last relaxed in r²SCAN+rVV10 by our DFT code.", "cubic_cell_side_angstrom": 11.461, "positions_angstrom": {"Ge": [[3.71, 8.78, 1.76], [7.76, 2.2, 5.57]], "O": [[7.82, 8.97, 9.26], [9.25, 5.05, 11.18], [9.24, 0.56, 1.65], [7.63, 3.07, 7.25], [4.12, 1.37, 9.2], [9.57, 4.57, 8.57], [9.5, 7.58, 10.88], [3.23, 5.0, 6.16], [0.67, 5.69, 6.54], [1.18, 9.9, 3.28], [11.04, 1.49, 8.36], [4.67, 7.6, 0.96], [1.67, 2.9, 8.22], [7.95, 6.21, 4.24], [6.74, 1.3, 1.43], [4.96, 5.75, 10.66], [1.0, 10.25, 7.87], [2.58, 7.22, 7.32], [8.32, 5.55, 6.63], [7.94, 9.03, 5.11], [4.42, 10.36, 1.34], [3.31, 10.79, 10.4], [1.39, 4.28, 4.44], [8.65, 6.53, 1.8], [2.64, 3.18, 10.58], [4.76, 1.35, 3.15], [5.82, 3.59, 3.97], [8.8, 0.41, 8.81], [9.05, 1.16, 6.19], [6.09, 8.67, 7.32], [7.86, 1.38, 3.87], [2.41, 10.15, 5.52], [8.89, 10.08, 11.36], [11.14, 10.2, 1.19], [11.4, 8.05, 7.17], [1.44, 7.79, 4.99], [5.01, 3.48, 1.55], [6.16, 5.67, 2.36], [6.73, 8.1, 2.91], [5.27, 3.4, 10.01], [11.38, 3.15, 6.28], [3.74, 4.97, 3.47], [0.18, 4.16, 10.15], [1.45, 0.95, 6.53], [4.71, 5.45, 8.11], [3.46, 10.91, 7.67], [5.37, 8.2, 9.88], [2.02, 0.01, 1.2], [7.09, 6.9, 11.36], [8.37, 3.63, 4.76], [2.29, 5.23, 8.9], [9.95, 10.31, 6.98], [7.33, 10.83, 6.96], [7.42, 10.52, 2.74], [10.47, 9.33, 9.32], [5.63, 10.6, 9.13], [9.45, 2.63, 10.23], [3.47, 8.61, 3.48], [10.34, 5.19, 4.81], [3.56, 2.75, 4.96], [5.76, 9.88, 4.84], [7.06, 5.02, 8.99], [2.09, 8.89, 1.06], [6.01, 1.69, 5.66], [4.25, 1.39, 0.37], [10.63, 0.47, 10.79]], "Si": [[5.29, 1.89, 1.72], [0.18, 4.55, 5.5], [1.63, 3.9, 9.48], [2.06, 10.95, 6.87], [2.98, 4.26, 4.75], [9.97, 1.26, 9.55], [3.44, 11.29, 0.46], [9.15, 8.99, 10.19], [6.98, 9.41, 3.81], [2.14, 9.1, 4.33], [0.61, 2.11, 7.3], [1.19, 10.12, 1.68], [5.04, 2.25, 4.52], [6.26, 9.12, 8.89], [7.39, 6.62, 2.82], [6.75, 9.58, 6.14], [8.74, 5.14, 5.13], [7.85, 0.62, 2.5], [8.11, 4.48, 7.84], [8.63, 6.47, 0.19], [11.05, 9.48, 7.83], [9.96, 11.1, 0.55], [5.51, 4.9, 9.4], [4.05, 2.45, 10.36], [5.17, 4.51, 2.82], [9.99, 4.15, 10.06], [3.19, 5.72, 7.62], [5.53, 7.17, 11.12], [1.15, 7.23, 6.5], [8.81, 11.43, 7.23], [4.15, 11.23, 9.06]]}}, "density": {"method": "The volume that VASP's r²SCAN+rVV10 gave after the learned potential's quench.", "known_error": "It was 4% from the measured density (root mean square) in 45 oxide glasses and dense films.", "g_per_cm3": 2.29}, "thermal_conductivity": {"method": "Calculated by the harmonic theory of Allen and Feldman, in r²SCAN+rVV10 without spin, by our plane-wave PAW DFT code. That relaxed the cell's atoms again at its volume, to 0.003 eV/Å, and found its force constants by perturbation theory, at 500 eV and Γ. They were interpolated to 4×4×4 wavevectors, with the long-ranged forces of the Born charges. A mode's diffusivity sums its couplings to the others by the heat flux, and we gave that sum's delta function a Gaussian's standard deviation of 1.5 meV, which is four spacings of the lower half of the modes. The modes have Bose–Einstein statistics, and the structure is frozen at every temperature. Anharmonicity, the long free paths of sound waves, any electrons' heat and a film's interfaces are left out.", "known_error": "It usually reads low, and it failed its check on films. For about 55 bulk oxide glasses at room temperature, it gave a median 0.8 of the measured value, and 0.65 to 1.1 for eight in ten. About a quarter of those were measured as diffusivities, which we multiplied by our own heat capacities. For 19 oxide and nitride films the median was 0.8 too, but that range was 0.5 to 1.6, and it predicted the changes between one laboratory's films no better than assuming none. In–Zn and In–Ga–Zn oxides read 0.45 to 0.75, and no oxide of Hf or Zr could be checked. Other temperatures are nearly unchecked, and the cold values can be much lower still, as Si₃N₄'s was at 100 K.", "at_300_k_w_per_m_k": 0.866, "along_x_y_and_z_at_300_k_w_per_m_k": [0.836, 0.835, 0.927], "by_temperature_w_per_m_k": {"100 K": 0.437, "150 K": 0.603, "200 K": 0.719, "250 K": 0.803, "300 K": 0.866, "400 K": 0.953, "500 K": 1.01, "600 K": 1.04}}, "dielectric_response": {"method": "Perturbation theory in r²SCAN+rVV10 by our DFT code, on a shifted 2×2×2 mesh, with the ions' part from the harmonic modes at Γ. One soft mode can dominate that part in a cell.", "known_error": "These weren't themselves checked against measurements. In 356 oxide cells both constants were a median 2% above those of a method in VASP, whose static constant erred by about 25% against measured oxides. That one was 1.6 to 1.8 times too high for five of nine films with much La or Zr, and only 0.4 to 0.6 of the four highest measured constants, those of Nb₂O₅, SrTa₂O₆, LaLuO₃ and a bismuth borate.", "electronic_dielectric_constant": 2.15, "static_dielectric_constant": 3.88, "mean_born_charges_e": {"Ge": 3.31, "O": -1.59, "Si": 3.17}}, "run_times": ["r²SCAN+rVV10 relaxation, perturbation theory with a field and Allen–Feldman sums in our DFT code (99 atoms): 447 s on 16 vCPUs (AMD EPYC)."]}